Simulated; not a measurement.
{"formula": "Sr3CaFe4O12", "space_group": "Amm2", "property": "orbital make-up of the electronic states", "method": {"name": "r²SCAN+U (U = 2.5 eV on Fe), with Löwdin's projections of the states", "program": "our DFT code", "known_error": "In our tests on eleven compounds of Cr to Ni, VASP's U, which acts on other orbitals than our DFT code's, gave the d states 1 to 9 points more of the valence edge, in one made the lowest empty state another band's, and moved the d states' centre up by up to 0.4 eV and the anion's p down by up to 0.6 in the five where those were compared, while another choice of orbitals often changes a share by 10 to 60% of itself."}, "notes": ["Our DFT code projects the states on free atoms' orbitals, made orthogonal by Löwdin's method, and our own script averages over energy, so counts and shares are approximate.", "A shell's centre is the mean energy of the middle 80% of its filled states, over all its element's atoms, and its marks are the means around their 10% and 90% points. Its count includes its share of the bonds, so a formally empty shell has one too.", "What a shell has below the lowest energy that is counted, as in the 2s bands of N, O and F, is left out, so its count can be short.", "Energies are from the Fermi level, and states are counted down to −12 eV. A shell may have gaps between its marks, so its centre is a mean and needn't be a level. Weight in a distant band can pull a mark far out, and the centre too.", "The U lowers the filled states of the shell that it acts on and raises the empty ones, so these figures depend on its size.", "Densities of states are of both spins, and are converged to about 5%, except beside narrow peaks and in dips. Those at the Fermi level are averaged over about 0.1 eV, so beside a steep edge they take in its tail.", "The rest of the states lies in shells that aren't named, such as most elements' outer s, or in no orbital, as between the atoms. Most metals' empty p shells aren't projected on, so their neighbours' counts and shares take in part of that weight.", "The empty d shells of Sr and Ca are projected on for the shares, and not for the counts.", "The d shells of Sr and Ca are wide enough to take in part of the neighbours' states, so their weight at the Fermi level can be too high.", "The remaining notes are on the crystal's structure and ground state.", "r²SCAN+U can choose the wrong magnetic order, or give one to a crystal that really has none."], "caution": "The crystal's structure or ground state is in some doubt; see the notes after the results.", "values": {"filled_shells": {"Fe 3d": {"electrons_per_atom": 5.6, "centre_eV": -6.1, "lower_mark_eV": -7.5, "upper_mark_eV": -2.4}, "O 2p": {"electrons_per_atom": 5.1, "centre_eV": -2.69, "lower_mark_eV": -5.7, "upper_mark_eV": -0.9}}, "states_at_the_fermi_level_per_eV_per_atom": 0.12, "mean_states_per_eV_per_atom_in_ranges_from_the_fermi_level": {"−1.5 to 0 eV": 0.6, "−0.3 to 0 eV": 0.13, "0 to 0.3 eV": 0.1, "0 to 1.5 eV": 0.15}, "shares_at_the_fermi_level_percent": {"O 2p": 74, "Fe 3d": 21, "the rest": 5}, "states_at_the_fermi_level_per_eV_per_atom_of_its_element": {"Sr 4d": 0.003, "Ca 3d": 0.003, "Fe 3d": 0.12, "O 2p": 0.14}}, "structure": {"cell": {"a": 7.654, "b": 7.646, "c": 7.694}, "sites": [["Sr", "2a", 0, 0, 0], ["Sr", "2a", 0, 0, 0.4981], ["Sr", "2b", 0.5, 0, 0.502], ["Ca", "2b", 0.5, 0, 0.0062], ["Fe", "8f", 0.2518, 0.25, 0.2509], ["O", "4c", 0.2309, 0, 0.2467], ["O", "4c", 0.2777, 0, 0.7614], ["O", "4d", 0, 0.2295, 0.75], ["O", "4e", 0.5, 0.2232, 0.2442], ["O", "8f", 0.2529, 0.2466, 0.5007]], "relaxed_in": "r²SCAN+U (U = 2.5 eV on Fe)", "starting_structure": "a calculated one from the Materials Project"}, "ground_state": {"method": "r²SCAN+U", "program": "our DFT code", "energy_above_hull_meV_per_atom": 12, "magnetic_order": "ferromagnetic"}, "notes_on_the_results": {"notes": ["Within 1.5 eV of the Fermi level the density of states, per eV and atom and averaged over about 0.1 eV, is highest (1.17) at −1.45 eV. It stays above half of that from −2.98 to −0.73 eV, which reaches beyond those 1.5 eV. Within 1.5 eV of the Fermi level it is lowest (0.088) at +0.85 eV.", "The remaining notes are on the crystal's structure and ground state.", "The crystal's relaxation began in space group Pm with 20 atoms in the primitive cell, and ended within 0.03 Å of the higher symmetry of space group Amm2.", "The electrons with a U may settle in several states, and this is the lowest that a search found in this cell.", "The crystal comes out as a metal with its U, which suits insulators: a U favours moments, and an order of charges or orbitals that would open a gap can be missed."]}, "run_times": {"this_property": ["Our DFT code, r²SCAN+U single point with density of states, 2 runs (20 atoms, 245 k-points, 1,296-point k-mesh for the density of states, spin-polarised): 4.5 to 4.7 min each on 16 vCPUs (AMD EPYC).", "Of these, the runs added for the analysis of the shells (methods run: r²SCAN+U) used 72 vCPU-minutes.", "Of these, the runs added for the analysis of the Fermi level (methods run: r²SCAN+U) used 74 vCPU-minutes.", "A calculation may also rest on runs that weren't added for it."]}}